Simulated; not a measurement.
{"formula": "Y8Au3Te4Se", "space_group": "R-3m", "property": "Bader charges", "method": {"name": "r²SCAN+rVV10, with Bader's analysis of the density", "program": "our DFT code", "known_error": "In our tests on over 100 crystals, our DFT code's and VASP's mean charges of an element differed by 0.01 e in the median, and by about 0.3 e at most, in perchlorates, where our DFT code's match a calculation with all the electrons."}, "notes": ["A Bader charge is not an oxidation state: in a salt it's usually smaller, and in an alloy it also counts how the atoms share the space.", "Our own script averages the atoms' charges, and gives any maximum of the density on a bond between two like atoms of a non-metal or metalloid to those atoms.", "Electrons between the atoms, as in an electride, count as an atom's unless the density has a maximum there.", "The values leave out spin–orbit coupling."], "values": {"mean_charges_e": {"Y": 1.74, "Au": -2.17, "Te": -1.46, "Se": -1.59}, "mean_basin_volumes_Å3": {"Y": 16.4, "Au": 37.3, "Te": 39.9, "Se": 33.0}}, "structure": {"cell": {"a": 8.358, "c": 21.624}, "sites": [["Y", "6c", 0, 0, 0.2415], ["Y", "18h", 0.1649, 0.8351, 0.0908], ["Au", "9d", 0.5, 0, 0.5], ["Te", "3a", 0, 0, 0], ["Te", "9e", 0.5, 0, 0], ["Se", "3b", 0, 0, 0.5]], "relaxed_in": "r²SCAN+rVV10", "starting_structure": "a calculated one from the Alexandria database"}, "ground_state": {"method": "r²SCAN+rVV10", "program": "our DFT code", "energy_above_hull_meV_per_atom": 55, "magnetic_order": "none"}, "run_times": {"this_property": ["Our DFT code, r²SCAN+rVV10 single point with Bader charges (16 atoms, 8×8×8 k-mesh): 31 s on 16 vCPUs (AMD EPYC)."]}}